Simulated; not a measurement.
{"formula": "Cr3C2", "space_group": "Pnma", "property": "the elastic constants, and the bulk, shear and Young's moduli", "method": {"name": "small strains, starting from the crystal as relaxed in OFR2", "program": "VASP 6.6.1", "run_in": "OFR2", "as_run": ["VASP strained the relaxed crystal, in OFR2."], "in_general": "The cell is strained slightly along each independent direction, its atoms are relaxed, and the elastic constants are read from the stresses, in the ground state's own method and magnetic order. The moduli are Hill's means for a dense polycrystal at 0 K. They say how a perfect crystal gives at first, and nothing of when it yields or breaks. Our DFT code, VASP or ABINIT gives the forces and stresses, and our own scripts fit the constants to them. Outside our DFT code they also relax the atoms, and they correct VASP's stress for its cutoff."}, "notes": ["VASP strained the relaxed crystal, in OFR2."], "caution": "Some of these results are doubtful; see the notes after them.", "values": {"bulk_modulus_in_GPa": 334, "shear_modulus_in_GPa": 177, "Young's_modulus_in_GPa": 451}, "structure": {"cell": {"a": 5.453, "b": 2.781, "c": 11.377}, "sites": [["Cr", "4c", 0.0125, 0.25, 0.0966], ["Cr", "4c", 0.1901, 0.25, 0.726], ["Cr", "4c", 0.3682, 0.25, 0.931], ["C", "4c", 0.0934, 0.25, 0.2963], ["C", "4c", 0.2398, 0.25, 0.5479]], "relaxed_in": "OFR2", "starting_structure": "a measured one from the Crystallography Open Database"}, "notes_on_the_results": {"notes": ["Elastic constants in GPa (atoms relaxed under strains of about 2%, x along a and y in the plane of a and b): C₁₁ = 498, C₁₂ = 226, C₁₃ = 236, C₂₂ = 572, C₂₃ = 235, C₃₃ = 548, C₄₄ = 232, C₅₅ = 132, C₆₆ = 242.", "A polycrystal, by Hill's mean: bulk modulus 334 GPa, shear modulus 177 GPa, Young's modulus 451 GPa, Poisson's ratio 0.27.", "A strain moves atoms by up to 0.06 Å, so a constant may depend on the strain's size."]}, "run_times": {"this_calculation": ["The learned potential PET-OMat, finite-difference Hessian to precondition DFT's relaxation, 7 runs (20 atoms): 10 to 16 s each on 4 vCPUs, summing to 1.7 min.", "VASP, OFR2 relaxation in a fixed cell for the elastic constants, 7 runs (20 atoms, 1,155 k-points): from 39 min (4 steps) to 5.9 h (18 steps) on 32 vCPUs (AMD EPYC), summing to 21 h.", "VASP, OFR2 single point for the elastic constants (20 atoms, 1,155 k-points): 36 min on 16 vCPUs (AMD EPYC).", "Together these used 667 vCPU-hours."]}}